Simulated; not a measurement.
{"formula": "Ni2Al3", "space_group": "P-3m1", "property": "core-level shift in X-ray photoemission", "of": {"line": "Ni 2p", "reference": "NiAl, in space group 221"}, "method": {"name": "r²SCAN without spin–orbit coupling, with a core electron lifted to the Fermi level on one atom in a supercell of 40 atoms, and the valence electrons relaxed (ΔSCF). Our own script subtracts the reference crystal's result", "program": "VASP 6.6.1", "known_error": "In our tests on 43 lines of metals it missed the measured shifts by 0.3 eV on average, and Pd's and Pt's in intermetallics were about 0.6 too high."}, "notes": ["A positive shift is a higher binding energy than the reference's. The initial-state part is from the level's depth in the ground state, and the screening part is positive where the hole is screened less well than in the reference. Satellites, vibrations and surfaces are left out.", "The level's depth is from the crystal's own cell, and the screening part from two runs of the supercell with the same settings, with the hole and without. There the hole's atom is a species of its own, and the others may have softer PAW files.", "The reference was calculated at its measured structure."], "structure": {"cell": {"a": 4.007, "c": 4.861}, "sites": [["Ni", "2d", "1/3", "2/3", 0.1462], ["Al", "1a", 0, 0, 0], ["Al", "2d", "1/3", "2/3", 0.6484]], "relaxed_in": "r²SCAN", "starting_structure": "a calculated one from the Materials Project"}, "values": {"binding_energy_from_the_fermi_level_eV": 853.05, "binding_energy_shift_eV": 0.25, "initial_state_part_eV": 0.13, "screening_part_eV": 0.12, "counted_from": "the Fermi level", "reference_counted_from": "the Fermi level"}, "ground_state": {"method": "r²SCAN", "program": "our DFT code", "energy_above_hull_meV_per_atom": 0, "magnetic_order": "none"}, "run_times": {"this_property": ["VASP, r²SCAN ground state with its core levels, 2 runs: 33 s (2 atoms, 8,788 k-points) and 41 s (5 atoms, 1,470 k-points) on 16 vCPUs.", "VASP, r²SCAN ΔSCF core-level binding energy from a ground state and a core-hole run, 2 runs (4×4×4 k-mesh): 3.7 min (32 atoms) and 4.6 min (40 atoms) on 16 vCPUs (AMD EPYC).", "Together these used 2.5 vCPU-hours.", "Its runs, timed or not, include those on its reference."]}}